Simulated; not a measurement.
{"formula": "Sc2MgPd4Al", "space_group": "P4/mmm", "property": "surface energy and work function", "of": {"face": "(1 0 0)", "terminations": ["ScPd2Al, with ScMgPd2 at 2.26 Å beneath it as cut", "ScMgPd2, with ScPd2Al at 2.27 Å beneath it as cut"]}, "method": {"name": "r²SCAN on a slab", "program": "dft", "known_error": "In our r²SCAN tests, work functions were 0.2 eV too low on average and up to 0.7 (37 faces of 16 crystals), and five elements' mean surface energies within 21% of measurement; compounds' are untested."}, "notes": ["The surface stress is rough: in our test on one face of a metal, it went from 0.8 to 1.9 N/m with the mesh and the thickness.", "The cut breaks 13.8 Pd–Pd (3.20 Å), 13.8 Sc–Pd (2.74 to 2.80 Å), 6.9 Mg–Pd (2.80 Å), 6.9 Pd–Al (2.74 Å), 6.9 Sc–Al (3.20 Å) and 6.9 Sc–Mg (3.20 Å) bonds per nm², for the two new faces together.", "The slab's two sides differ, so its energy and stress are their means, and any pair of numbers is in the order of the terminations.", "The slab is bare and stoichiometric. A learned potential (PET-OMat) chose its cut and starting positions, from which r²SCAN relaxed it, with its middle held. A reconstruction may have been missed, and no other thickness was tried."], "values": {"mean_surface_energy_J_per_m2": 1.31, "work_function_eV": [4.0, 3.9], "mean_tensile_surface_stress_averaged_over_directions_N_per_m": 1.7, "outer_atoms_move_out_from_slab_middle_A": [{"Sc": 0.04, "Pd": -0.1, "Al": -0.09}, {"Sc": -0.01, "Mg": 0.13, "Pd": -0.21}]}, "structure": {"cell": {"a": 4.531, "c": 6.386}, "sites": [["Sc", "1a", 0, 0, 0], ["Sc", "1d", 0.5, 0.5, 0.5], ["Mg", "1b", 0, 0, 0.5], ["Pd", "4i", 0, 0.5, 0.2416], ["Al", "1c", 0.5, 0.5, 0]], "relaxed_in": "r²SCAN", "starting_structure": "a calculated one from the Open Quantum Materials Database", "slab": {"atoms": 24, "thickness_A": 13.6, "surface_cell": {"a": 4.53, "b": 6.39, "gamma": 90.0}}}, "ground_state": {"method": "r²SCAN", "program": "dft", "energy_above_hull_meV_per_atom": 3, "magnetic_order": "none"}, "run_times": {"this_property": ["The learned potential PET-OMat, first guess at the structure, which DFT may not use (8 atoms): 15 s on 4 vCPUs (AMD EPYC).", "The learned potential PET-OMat, screening and relaxations of candidate slabs, 4 runs (at most 112 atoms): from 24 s (1 face) to 2.6 min (13 faces) on 16 vCPUs (AMD EPYC), summing to 4.1 min.", "r²SCAN relaxation in a fixed cell, 7 runs (cell with vacuum): from 16 s (16 atoms, 64 k-points, 4 steps) to 2.6 min (48 atoms, 20 k-points, 5 steps) on 16 vCPUs, summing to 7.7 min.", "r²SCAN single point, 9 runs: from 8 s (16 atoms, 891 k-points) to 84 s (48 atoms, 42 k-points, cell with vacuum) on 16 vCPUs, summing to 6.5 min.", "r²SCAN single point, 4 runs: from 37 s (8 atoms, 1,584 k-points) to 86 s (8 atoms, 1,512 k-points) on 4 vCPUs (Intel Xeon), summing to 4.4 min.", "Together these used 5.2 vCPU-hours.", "These runs were for 7 cuts of its faces together."]}}